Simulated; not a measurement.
{"formula": "Ba2InBi3", "space_group": "Pnma", "property": "Bader charges", "method": {"name": "r²SCAN+rVV10, with Bader's analysis of the density", "program": "our DFT code", "known_error": "In our tests on over 100 crystals, our DFT code's and VASP's mean charges of an element differed by 0.01 e in the median, and by about 0.3 e at most, in perchlorates, where our DFT code's match a calculation with all the electrons."}, "notes": ["Sites are numbered by element in the order of the structure's list, and are given only where an element's atoms differ by 0.05 e or more.", "A Bader charge is not an oxidation state: in a salt it's usually smaller, and in an alloy it also counts how the atoms share the space.", "Our own script averages the atoms' charges, and gives any maximum of the density on a bond between two like atoms of a non-metal or metalloid to those atoms.", "Electrons between the atoms, as in an electride, count as an atom's unless the density has a maximum there.", "The values leave out spin–orbit coupling."], "values": {"mean_charges_e": {"Ba": 1.25, "In": 0.08, "Bi": -0.86}, "charges_of_unlike_sites_e": {"Bi1": -0.89, "Bi2": -0.88, "Bi3": -0.82}, "mean_basin_volumes_Å3": {"Ba": 30.3, "In": 28.0, "Bi": 44.2}}, "structure": {"cell": {"a": 7.936, "b": 5.083, "c": 21.924}, "sites": [["Ba", "4c", 0.1667, 0.25, 0.2132], ["Ba", "4c", 0.1814, 0.25, 0.4275], ["In", "4c", 0.4824, 0.25, 0.5621], ["Bi", "4c", 0.032, 0.25, 0.6534], ["Bi", "4c", 0.1562, 0.25, 0.815], ["Bi", "4c", 0.2221, 0.25, 0.0491]], "relaxed_in": "r²SCAN+rVV10", "starting_structure": "a calculated one from the Alexandria database"}, "ground_state": {"method": "r²SCAN+rVV10", "program": "our DFT code", "energy_above_hull_meV_per_atom": 20, "magnetic_order": "none"}, "run_times": {"this_property": ["Our DFT code, r²SCAN+rVV10 single point with Bader charges (24 atoms, 120 k-points): 47 s on 16 vCPUs (AMD EPYC)."]}}